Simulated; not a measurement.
{"formula": "Tl2GeTe3O12", "space_group": "R-3m", "property": "electric field gradients and quadrupole couplings", "method": {"name": "r²SCAN", "program": "dft", "known_error": "In our tests on 74 crystals, 83 quadrupole couplings of various elements lay typically 10% from the measured ones, and within 25% four times in five, though small ones can be far off."}, "notes": ["The gradients are for atoms at rest. Vzz is the tensor's principal value of largest size. A coupling is the size of eQVzz/h, for the isotope's tabulated quadrupole moment Q (Stone, IAEA, INDC(NDS)-0833, 2021). A site's number counts its element's sites in the structure's order.", "Spin–orbit coupling is left out, which can move the gradients at and beside Tl and Te. In our tests it moved some heavy elements' by next to nothing, and Bi's in Bi₂Se₃ by over half.", "We haven't compared a gradient at Tl with measurement, so the known error doesn't cover it.", "The remaining notes are on the crystal's structure and ground state.", "The gap in r²SCAN is typically 20 to 30% too narrow, by our tests."], "structure": {"cell": {"a": 7.155, "c": 16.916}, "sites": [["Tl", "6c", 0, 0, 0.3659], ["Ge", "3a", 0, 0, 0], ["Te", "9d", 0.5, 0, 0.5], ["O", "18h", 0.1285, 0.8715, 0.9406], ["O", "18h", 0.131, 0.869, 0.1947]], "relaxed_in": "r²SCAN", "starting_structure": "a guess, made by putting other elements into another crystal's structure, and relaxing or resizing it with learned potentials"}, "values": {"sites": {"Tl": {"Vzz_1e21_V_per_m2": 0.67, "asymmetry": 0.0}, "Ge": {"Vzz_1e21_V_per_m2": -0.75, "asymmetry": 0.0, "isotope": "73Ge", "quadrupole_coupling_size_MHz": 3.54, "highest_NQR_line_MHz": 0.59}, "Te": {"Vzz_1e21_V_per_m2": -15.9, "asymmetry": 0.22}, "O1": {"Vzz_1e21_V_per_m2": 14.7, "asymmetry": 0.5, "Vzz_axis": "towards a neighbouring Te", "isotope": "17O", "quadrupole_coupling_size_MHz": 9.12, "highest_NQR_line_MHz": 2.62}, "O2": {"Vzz_1e21_V_per_m2": 13.9, "asymmetry": 0.63, "Vzz_axis": "at right angles to c", "isotope": "17O", "quadrupole_coupling_size_MHz": 8.58, "highest_NQR_line_MHz": 2.42}}}, "ground_state": {"method": "r²SCAN", "program": "dft", "energy_above_hull_meV_per_atom": 0, "magnetic_order": "none"}, "notes_on_the_results": {"notes": ["By Löwdin's projections, O1's p orbital along the axis of Vzz holds 1.43 electrons, and the two across it 1.81 each on average; O2's p orbital along the axis of Vzz holds 1.45 electrons, and the two across it 1.81 each on average. These counts move charge from anions to cations, so they compare only between sites with like neighbours, and to about 0.03 electron. In our tests such counts followed large changes of a gradient, but not always those of about 10%."]}, "run_times": {"this_property": ["r²SCAN single point with electric field gradients (18 atoms, 196 k-points): 37 s on 4 vCPUs (Intel Xeon).", "r²SCAN single point (18 atoms, 196 k-points): 49 s on 4 vCPUs (Intel Xeon).", "Together these used 5.7 vCPU-minutes."]}}